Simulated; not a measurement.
{"formula": "K2LiCoCl6", "space_group": "P-3m1", "property": "refractive index and optical absorption", "method": {"name": "r²SCAN+U+rVV10 by independent particles, moved to HSE06's gap, without excitons, local fields, phonons or spin–orbit coupling", "program": "dft"}, "notes": ["The onsets share the error of HSE06's gap. In our tests on eight compounds of Cr, Fe, Co or Ni without moments, HSE06's gap was always wider than the measured one, by 0.5 to 2.3 eV, about as much as it lay above plain r²SCAN's.", "The remaining notes are on the crystal's structure and ground state.", "In a compound of low-spin Fe, Co or Ni without moments, the gap in r²SCAN+U+rVV10 can be too wide as well as too narrow."], "caution": "Some of these results are doubtful; see the notes after them.", "structure": {"cell": {"a": 6.694, "c": 5.875}, "sites": [["K", "2d", "1/3", "2/3", 0.2834], ["Li", "1a", 0, 0, 0], ["Co", "1b", 0, 0, 0.5], ["Cl", "6i", 0.1592, 0.8408, 0.7242]], "relaxed_in": "r²SCAN+U+rVV10 (U = 2.3 eV on Co)", "starting_structure": "a calculated one, made by putting other elements into a structure from the Materials Project or the Crystallography Open Database and relaxing it with the learned potential PET-OMat"}, "values": {"refractive_index_at_long_wavelengths": 1.82, "electronic_permittivity": 3.3, "refractive_index_at_589_nm": 1.88, "refractive_index_at_589_nm_by_polarisation": {"across c": 1.88, "along c": 1.87}, "birefringence_at_long_wavelengths": 0.009, "birefringence_at_589_nm": 0.016, "abbe_number": 16, "onset_of_direct_absorption_at_1_per_μm_eV": 3.76, "onset_above_band_gap_eV": 0.49, "onset_of_direct_absorption_at_10_per_μm_eV": 3.81, "direct_absorption_at_589_nm_per_μm": 0, "efficiency_of_an_ideal_solar_cell_0.5_μm_thick_by_direct_absorption_percent": 0.4}, "ground_state": {"method": "r²SCAN+U+rVV10", "program": "dft", "energy_above_hull_meV_per_atom": 38, "magnetic_order": "none"}, "notes_on_the_results": {"notes": ["The shift to HSE06's gap, of 1.12 eV, is probably set by d or f levels. It would then be false for the other transitions, and this spectrum far from the real one.", "Every transition is moved up by 1.12 eV, which makes the least direct gap 3.52 eV, as in HSE06. The band gap in HSE06 is 3.27 eV, and without phonons nothing is absorbed between the two.", "The transition across r²SCAN+U+rVV10's least direct gap, at L, is forbidden or nearly so: its Kane energy 2|p|²/m is under 0.01 eV. The first transition at that point whose mean Kane energy is 1 eV or more lies 2.46 eV higher.", "Some polarisation reaches 1 per μm at 3.75 eV, and at 3.86 eV all of them do, a spread of 0.11 eV. By axis, it is first reached at 3.75 eV across c and 3.86 eV along c.", "Up to 11 eV, the mean ε₂, smoothed by 0.1 eV, has peaks of 4.0 at 4.2 eV, 1.8 at 4.8 eV and 4.0 at 6.4 eV.", "If this gap lies between the filled and the empty d levels of Co, HSE06 may overstate it, since in pyrite it sets such levels over 1 eV farther apart than GW does (Zhang and Jiang, 2021, Front. Chem. 9, 747972). The onsets would then be too high, and the index too low."], "on_the_method": {"known_error": "In our test on pyrite, in which so large a shift was set by d levels, this method put the edge of absorption over 1 eV too high."}}, "run_times": {"this_property": ["HSE06 single point (10 atoms, 48 k-points): 13 s on 16 vCPUs (Intel Xeon).", "r²SCAN+U+rVV10 single point with independent-particle optics (10 atoms, 180 k-points, 45-point k-mesh for the optics, 88 bands, k·p interpolation between the k-points): 65 s on 4 vCPUs (Intel Xeon).", "r²SCAN+U+rVV10 single point with independent-particle optics (10 atoms, 180 k-points, 1 k-point for the optics, 23 empty bands): 50 s on 4 vCPUs (Intel Xeon).", "Together these used 11 vCPU-minutes."]}}